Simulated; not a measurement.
{"formula": "Ba2RuIrGa6", "space_group": "Fm-3m", "property": "optical response and colour of a metal", "method": {"name": "r²SCAN", "program": "dft", "known_error": "In our tests on 21 metals, its reflectance near 633 nm missed the measured one by 4 percentage points in the median, but by 19 to 28 in copper, TiN and AuAl₂, and in an earlier test by 38 in VN."}, "notes": ["The spectrum is that of independent particles, without local fields or spin–orbit coupling. The free electrons' damping isn't calculated, but taken as 0.1 eV. The transitions between bands are smeared by 0.1 eV, and their lifetimes, which would smooth peaks and dips, are left out.", "A reflectance is a flat surface's at normal incidence, and the colour is that of its mirror reflection in daylight. They and ε are means over polarisations. The film is free-standing and has that mean ε, and the sunlight is AM1.5G. The sphere is far smaller than the wavelength, and a value for a range is a mean over photon energy.", "The lowest plasmon is taken as the first energy at which ε₁ rises through zero with an ε₂ under 2, or under 5 if that zero is sharp. The strongest peak of energy loss can lie far higher. Over 8 eV ε₁ often grazes zero, so the plasmon can be many eV wide, and another zero could have counted. Its energy hasn't been tested against measurement."], "structure": {"cell": {"a": 9.675}, "sites": [["Ba", "8c", 0.25, 0.25, 0.25], ["Ru", "4a", 0, 0, 0], ["Ir", "4b", 0.5, 0.5, 0.5], ["Ga", "24e", 0.2486, 0, 0]], "relaxed_in": "r²SCAN", "starting_structure": "a calculated one from the Alexandria database"}, "values": {"unscreened_plasma_energy_of_free_electrons_eV": 2.38, "lowest_plasmon_eV": 12.68, "interband_onset_eV": null, "reflectance_percent": {"450 nm": 45, "550 nm": 44, "633 nm": 44, "650 nm": 43}, "permittivity_at_633_nm": {"ε1": 13, "ε2": 15}, "interband_ε2": {"0.5 eV": 14, "0.75 eV": 16, "1 eV": 14, "1.25 eV": 14, "1.5 eV": 10, "2 eV": 15, "3 eV": 18, "5 eV": 8.1}, "colour_CIELAB": {"L*": 73, "a*": 0, "b*": -1, "C*": 1}, "sunlight_absorbed_by_an_opaque_piece_percent": 56, "daylight_through_a_10_nm_film_percent": 27, "absorption_of_a_small_sphere_in_water_um2_per_um3": {"400 to 700 nm": 10, "700 to 1350 nm": 4.7}, "mean_interband_ε2_from_800_to_2500_nm": 14}, "ground_state": {"method": "r²SCAN", "program": "dft", "energy_above_hull_meV_per_atom": 16, "magnetic_order": "none"}, "notes_on_the_results": {"notes": ["The mean ε₁ first rises through zero at 0.44 eV, but with an ε₂ of 19 that is too damped to count as a plasmon. The lowest zero that is sharp, or has little loss, is the plasmon at 12.68 eV.", "Up to 8 eV, the mean ε₂ of the transitions between bands has local peaks of 16 at 0.7 eV, 20 at 3.2 eV and 5.6 at 7.2 eV. It is already over 1 at 0.3 eV, the lowest energy that is looked at, so no onset is given. A clear window, in which it stays under 1 just above the plasmon, is looked for only where the plasmon lies under 5 eV.", "Between 0.5 and 5 eV, a small sphere of it in water absorbs with its most prominent peak at 1.36 eV, where its cross-section for each volume is 5.7 μm² per μm³ and ε is 9.3 + 12i. By 5 eV that cross-section has risen further, to 65. The sphere's plasmon needs ε₁ near −3.5 and a small ε₂."]}, "run_times": {"this_property": ["r²SCAN single point with independent-particle optics (10 atoms, 7×7×7 k-mesh, 150 bands, k·p interpolation between the k-points): 59 s on 4 vCPUs (AMD EPYC)."]}}